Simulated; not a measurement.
{"formula": "Ca2Pd5Sb2", "space_group": "P4/mmm", "property": "optical response and colour of a metal", "method": {"name": "r²SCAN", "program": "dft", "known_error": "In our tests on 21 metals, its reflectance near 633 nm missed the measured one by 4 percentage points in the median, but by 19 to 28 in copper, TiN and AuAl₂, and in an earlier test by 38 in VN."}, "notes": ["The spectrum is that of independent particles, without local fields or spin–orbit coupling. The free electrons' damping isn't calculated, but taken as 0.1 eV. The transitions between bands are smeared by 0.1 eV, and their lifetimes, which would smooth peaks and dips, are left out.", "A reflectance is a flat surface's at normal incidence, and the colour is that of its mirror reflection in daylight. They and ε are means over polarisations. The film is free-standing and has that mean ε, and the sunlight is AM1.5G. The sphere is far smaller than the wavelength, and a value for a range is a mean over photon energy.", "The lowest plasmon is taken as the first energy at which ε₁ rises through zero with an ε₂ under 2, or under 5 if that zero is sharp. The strongest peak of energy loss can lie far higher. Over 8 eV ε₁ often grazes zero, so the plasmon can be many eV wide, and another zero could have counted. Its energy hasn't been tested against measurement."], "structure": {"cell": {"a": 4.608, "c": 8.69}, "sites": [["Ca", "1a", 0, 0, 0], ["Ca", "1b", 0, 0, 0.5], ["Pd", "1c", 0.5, 0.5, 0], ["Pd", "4i", 0, 0.5, 0.2016], ["Sb", "2h", 0.5, 0.5, 0.3347]], "relaxed_in": "r²SCAN", "starting_structure": "a calculated one from the Alexandria database"}, "values": {"unscreened_plasma_energy_of_free_electrons_eV": 4.85, "least_unscreened_plasma_energy_over_polarisations_eV": 4.77, "polarisation_of_plasmon_and_onset": "none, as they are those of the mean ε", "lowest_plasmon_eV": 11.58, "interband_onset_eV": null, "reflectance_percent": {"450 nm": 48, "550 nm": 55, "633 nm": 53, "650 nm": 53}, "permittivity_at_633_nm": {"ε1": -1.5, "ε2": 15}, "interband_ε2": {"0.5 eV": 26, "0.75 eV": 25, "1 eV": 26, "1.25 eV": 25, "1.5 eV": 14, "2 eV": 15, "3 eV": 8.5, "5 eV": 4.4}, "plasmonic_quality_−ε1/ε2_at_633_nm": 0.1, "colour_CIELAB": {"L*": 79, "a*": -3, "b*": 5, "C*": 6}, "sunlight_absorbed_by_an_opaque_piece_percent": 41, "daylight_through_a_10_nm_film_percent": 30, "width_of_hyperbolic_range_eV": 0.0, "absorption_of_a_small_sphere_in_water_um2_per_um3": {"400 to 700 nm": 24, "700 to 1350 nm": 7.6}, "mean_interband_ε2_from_800_to_2500_nm": 24}, "ground_state": {"method": "r²SCAN", "program": "dft", "energy_above_hull_meV_per_atom": 98, "magnetic_order": "none"}, "notes_on_the_results": {"notes": ["The free electrons' plasma energy is 4.85 eV (4.8 across c and 5.0 along c). The mean ε₁ first rises through zero at 4.27 eV, but with an ε₂ of 5.3 that is too damped to count as a plasmon. The lowest zero that is sharp, or has little loss, is the plasmon at 11.58 eV.", "Up to 8 eV, the mean ε₂ of the transitions between bands has a local peak of 5.7 at 7.0 eV. It is already over 1 at 0.3 eV, the lowest energy that is looked at, so no onset is given. A clear window, in which it stays under 1 just above the plasmon, is looked for only where the plasmon lies under 5 eV.", "At 633 nm, by axis, ε is 2.8 + 16i across c and −10 + 14i along c. Depending on the polarisation, it reflects 47% across c and 66% along c, a contrast of 19 points.", "The absorption of a small sphere of it in water has no strong, clear peak between 0.5 and 5 eV, but rises to 65 μm² per μm³ by 5 eV. The sphere's plasmon needs ε₁ near −3.5 and a small ε₂.", "From 6.52 eV to 7.10 eV, ε₁ is negative for one polarisation and positive for another, and that is the widest of several such stretches. But to count as hyperbolic it has to be larger in size than ε₂ in both, and no such range is 0.05 eV wide. Within that stretch it comes nearest at 6.93 eV, where ε is 0.93 + 6.1i across c and −0.70 + 4.7i along c."]}, "run_times": {"this_property": ["r²SCAN single point with independent-particle optics (9 atoms, 384 k-points, 192-point k-mesh for the optics, 160 bands, k·p interpolation between the k-points): 2.8 min on 4 vCPUs (Intel Xeon)."]}}